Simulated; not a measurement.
{"formula": "SrPdTl2", "space_group": "Cmcm", "property": "electric field gradients and quadrupole couplings", "method": {"name": "r²SCAN", "program": "our DFT code", "known_error": "In our tests on 74 crystals, 83 quadrupole couplings of various elements lay typically 10% from the measured ones, and within 25% four times in five, though small ones can be far off."}, "notes": ["The gradients are for atoms at rest. Vzz is the tensor's principal value of largest size. A coupling is the size of eQVzz/h, for the isotope's tabulated quadrupole moment Q (Stone, IAEA, INDC(NDS)-0833, 2021).", "Spin–orbit coupling is left out, which can move the gradients at and beside Tl. In our tests it moved some heavy elements' by next to nothing, and Bi's in Bi₂Se₃ by over half.", "The gradient at Pd is what is left of large parts that cancel. In our repeats of gradients over 0.3 × 10²¹ V/m² that passed our other checks, our DFT code's and VASP's sizes differed by over a quarter at 3 of 36 sites of Pd and 12 of 55 of Pt.", "We haven't compared a gradient at Tl with measurement, so the known error doesn't cover it."], "caution": "Some of these results are doubtful; see the notes after them.", "structure": {"cell": {"a": 4.482, "b": 11.188, "c": 8.244}, "sites": [["Sr", "4c", 0, 0.0643, 0.25], ["Pd", "4c", 0, 0.7814, 0.25], ["Tl", "8f", 0, 0.3528, 0.0513]], "relaxed_in": "r²SCAN", "starting_structure": "a measured one from the Crystallography Open Database"}, "values": {"sites": {"Sr": {"Vzz_1e21_V_per_m2": 4.51, "asymmetry": 0.72, "isotope": "87Sr", "quadrupole_coupling_size_MHz": 33.2, "highest_NQR_line_MHz": 5.3}, "Pd": {"Vzz_1e21_V_per_m2": 4.96, "asymmetry": 0.07, "Vzz_axis": "along b (towards a neighbouring Sr)", "isotope": "105Pd", "quadrupole_coupling_size_MHz": 79.1, "highest_NQR_line_MHz": 23.7}, "Tl": {"Vzz_1e21_V_per_m2": 14.7, "asymmetry": 0.65}}}, "ground_state": {"method": "r²SCAN", "program": "our DFT code", "energy_above_hull_meV_per_atom": 0, "magnetic_order": "none"}, "notes_on_the_results": {"notes": ["By Löwdin's projections, Pd's d orbitals hold 9.40 electrons, and dxy + dx²−y² − (dxz + dyz)/2 − dz² is −0.05, with z along the axis of Vzz. These counts move charge from anions to cations, so they compare only between sites with like neighbours, and to about 0.03 electron. A positive imbalance makes Vzz more positive, but uneven p orbitals, which aren't counted, often outweigh it.", "At Sr and Tl, a coarser mesh of k-points may change the gradient by up to a quarter, or by 0.04 × 10²¹ V/m² where it is small."]}, "run_times": {"this_property": ["Our DFT code, r²SCAN single point with electric field gradients, 2 runs (8 atoms): 9 s (960 k-points) and 17 s (1,920 k-points) on 16 vCPUs (AMD EPYC).", "Our DFT code, r²SCAN single point (8 atoms, 480 k-points): 31 s on 4 vCPUs (AMD EPYC).", "Together these used 9.0 vCPU-minutes."]}}